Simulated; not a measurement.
{"step": "IrCl(CO)3* + H* → Ir(CO)3* + HCl*", "face": "IrAl(110)", "about": "Part of a network of reactions for the thermal atomic layer deposition of IrAl on itself. The slab was cut from the crystal at rev-vdW-DF2's lattice (a = 3.006 Å), and is 6.5 Å thick, with its lowest 50% of atoms held and Al and Ir outermost. In rev-vdW-DF2 it had the lowest surface energy, by only 1 to 3%, of 8 endings of 5 low-index faces that aren't polar, each in its smallest cell, at chemical potentials midway between those of the film's equilibria with its two neighbouring solids. In rev-vdW-DF2's tests of this slab with Cl, CO and an adatom, a finer k-mesh than the energies' moved an energy of adsorption by up to 0.04 eV (2.2%), a wider cell (where the site was the same) by 0.02 eV (1.0%), and more held layers by 0.08 eV (4.1%), where the percentages are of those energies' mean size.", "method": "Plane-wave PAW DFT in our DFT code. rev-vdW-DF2 made the structures and vibrations, from starts that learned potentials proposed, and r²SCAN+rVV10, optB88-vdW and RPBE are single points on those structures. optB88-vdW is close kin to rev-vdW-DF2, so their agreement shows little, and RPBE has no dispersion, so it binds large fragments too weakly. A star marks what is adsorbed. Each fragment is alone in its cell on a clean face, where a film that grows is crowded and rough. Energies are electronic, with no zero-point energy unless they say so. The slab is Al32Ir32, with its lowest 32 atoms held, in a cell of 1.02 nm² by 25 Å, with a dipole correction. Its k-mesh is 2×2 shifted for structures and 3×3 for energies, which are extrapolated from a Gaussian smearing of 0.2 eV. Each energy had a search for lower electronic states. rev-vdW-DF2's also tested for a magnet, and the other methods have spin only where it found one. Wavenumbers are with the slab held still, so by the reduced mass the stretch of a bond to one of its atoms is too low, by up to about half where that atom is much the lighter. Reactants and products are each at their lowest found, and apart, from runs that aren't among those timed here. For a metal complex that any cycle doses, a whole silane, H2, O2, O3 and N2O, that is only among the forms in which it lands from the gas. Atoms count as bonded within 1.22 times the sum of their covalent radii plus 0.1 Å, and hollows of different stacking aren't told apart.", "search": "The learned potential PET-MAD began 36 scans and 80 guesses with the bonds half made, and refined the lowest. Another learned potential climbed from 32 copies of the lowest tops. DFT tried 2 of the lowest paths, and a lower one may exist. Moves between sites and conformers are taken to be faster than the step. One calculator jumped between all these structures, which is the likely cause of any warning on its trajectory's energy.", "known_errors": ["Against 15 barriers of small molecules on Ru, Rh, Ir and NiAl, derived from measurements (three are those of functionals that match molecular beams, one of them RPBE), the mean absolute error was 0.41 eV (46% of the mean size) in rev-vdW-DF2, 0.50 (55%) in r²SCAN+rVV10, 0.35 (39%) in optB88-vdW and 0.16 (18%) in RPBE. On average rev-vdW-DF2 put the 7 from the gas 0.56 eV (77%) too low, the 5 splittings on the surface 0.29 eV (31%) too low and the 3 recombinations 0.28 eV (22%) too high. In rev-vdW-DF2, 29 differences between them of over 0.2 eV (0.87 on average) were 58% off, and 86% had the right sign. So rev-vdW-DF2 missed our pass mark (0.2 eV and 25%, with differences under 50% off and 85% right in sign). RPBE met it. Trends between faces are barely tested. No measured case had a halogen, a precursor or a large ligand, or was on Mo or a silicide.", "In all 26 whole reactions that were checked against tabulated enthalpies (of metal halides, carbonyls and RuO₄), all four methods put the way from the gaseous precursor to the film too far uphill, by a mean 1.6 to 1.9 eV a molecule (47% to 57% of the mean size). Their spread doesn't show this error, and how it's shared among the steps is unknown.", "A random 162 steps were searched again on PET-MAD alone, about three times as hard and from another seed. In rev-vdW-DF2 its top was over 0.1 eV lower (about 14% of a typical barrier) in 24, and that much higher in 11. Only 10 of the lower ones were converged saddles that lead to the products, and those were at most 0.5 eV lower.", "As a test of the program alone, VASP made r²SCAN+rVV10 single points on the same structures for 1099 steps of smaller fragments without spin. Its barriers differed from our DFT code's by a mean 0.004 eV (0.6% of their mean size), and by at most 0.03."], "outcome": "The top is a saddle that was converged on DFT's forces, with a negative curvature along its mode. DFT relaxations from its two sides gave the structures before and after it. Those could stop at 0.05 eV/Å, so either may be a shelf and no true minimum. The Ir–Cl distance is already 2.97 Å in the minimum before this saddle, which is past what counts as a bond. ", "top_above_the_reactants_eV": {"rev-vdW-DF2": 0.95, "r²SCAN+rVV10": 1.12, "optB88-vdW": 0.89, "RPBE": 0.61, "range": "0.51 eV, 57% of their mean size (0.23 eV without RPBE)"}, "reaction_energy_eV": {"rev-vdW-DF2": 0.79, "r²SCAN+rVV10": 1.01, "optB88-vdW": 0.71, "RPBE": 0.31, "range": "0.70 eV, 99% of their mean size (0.30 eV without RPBE)", "signs": "agree"}, "rates": {"about": "By transition-state theory, at kT/h over the highest in free energy of the top and the two sides, with no tunnelling, diffusion or count of equivalent paths. Where two fragments meet, a constant is per site, and is to be multiplied by both coverages. The adsorbate's atoms vibrate harmonically on a rigid slab, with imaginary modes and those under 50 cm⁻¹ raised to that, which understates the entropy of what is loosely bound.", "°C": [200, 300, 400], "forward": {"rev-vdW-DF2_zero_point_change_to_the_top_eV": -0.01, "rev-vdW-DF2_prefactor_over_the_top_at_300_°C_per_s": "4.2e+13", "log10_rate_constant_per_s": {"rev-vdW-DF2": [3.6, 5.4, 6.6], "r²SCAN+rVV10": [1.7, 3.9, 5.4], "optB88-vdW": [4.2, 5.9, 7.1], "RPBE": [7.2, 8.4, 9.2], "range": [5.5, 4.5, 3.8], "range_without_RPBE": [2.5, 2.0, 1.7]}}, "backward": {"rev-vdW-DF2_zero_point_change_to_the_top_eV": 0.01, "rev-vdW-DF2_prefactor_over_the_top_at_300_°C_per_s": "1.4e+12", "log10_rate_constant_per_s": {"rev-vdW-DF2": [10.4, 10.7, 10.9], "r²SCAN+rVV10": [10.9, 11.1, 11.2], "optB88-vdW": [10.1, 10.5, 10.7], "RPBE": [8.8, 9.4, 9.8], "range": [2.1, 1.7, 1.4], "range_without_RPBE": [0.8, 0.6, 0.5]}}}, "in_rev-vdW-DF2": {"apart": {"IrCl(CO)3*": "Ir to 1 Al and 2 Ir; C to 1 Al and 1 Ir; O to 1 Al; C to 1 Ir; Cl to 1 Al and 1 Ir", "H*": "H to 1 Ir", "Ir(CO)3*": "Ir to 2 Al and 2 Ir; C to 1 Ir (×2)", "HCl*": "no bond to the slab"}, "along_the_path": {"before": {"eV_against_the_top_on_the_structures_mesh": -1.29, "parting_Ir1–Cl8_Å": 2.97, "forming_Cl8–H9_Å": 3.2, "bonded": "Ir to 1 Al and 2 Ir; C to 1 Ir (×2); Cl to 1 Al and 1 Ir; H to 1 Ir"}, "top": {"eV_against_the_top_on_the_structures_mesh": 0.0, "parting_Ir1–Cl8_Å": 4.31, "forming_Cl8–H9_Å": 1.33, "bonded": "Ir to 1 Al and 2 Ir; C to 1 Ir (×2)"}, "after": {"eV_against_the_top_on_the_structures_mesh": -0.04, "parting_Ir1–Cl8_Å": 4.72, "forming_Cl8–H9_Å": 1.32, "bonded": "Ir to 1 Al and 2 Ir; C to 1 Ir (×2)"}}, "at_the_top": {"bonds_to_the_slab_Å": {"Ir1–Al(s)": [2.49], "Ir1–Ir(s)": [2.72, 2.73], "C4–Ir(s)": [2.08], "C6–Ir(s)": [2.08]}, "own_bonds_Å": {"Ir1–C2": 1.87, "C2–O3": 1.16, "Ir1–C4": 2.01, "C4–O5": 1.18, "Ir1–C6": 2.02, "C6–O7": 1.18, "Cl8–H9": 1.33}, "bader_charge_e": -0.88, "bader_charges_e": {"Ir1": -0.07, "C2": 0.95, "O3": -1.09, "C4": 0.77, "O5": -1.09, "C6": 0.77, "O7": -1.09, "Cl8": -0.3, "H9": 0.28}, "work_function_eV": {"clean": 5.22, "with_it": 5.89}, "d_band_centre_of_the_bonded_atoms_when_clean_eV": -1.69, "largest_move_of_a_slab_atom_Å": 0.22, "wavenumbers_cm-1": "24i 39 43 46 54 60 71 80 86 135 211 214 346 363 372 380 392 425 459 463 503 519 534 1776 1803 2009 2219", "structure_Å": "Ir1 0.00 0.00 1.98; C2 0.80 -0.53 3.59; O3 1.36 -0.89 4.53; C4 -1.68 -1.10 2.00; O5 -2.44 -1.55 2.79; C6 0.42 1.97 1.98; O7 0.54 2.84 2.77; Cl8 1.53 -3.95 2.79; H9 0.91 -4.82 2.00; Al(s) 1.20 -0.83 -0.04; Ir(s) 0.24 1.77 -0.08; Ir(s) -1.60 -0.83 -0.07"}}, "run_times": ["a search for a fragment's poses with the learned potential PET-MAD (72 atoms): 858 s on 16 vCPUs (AMD EPYC).", "a search for a step's saddles with the learned potential PET-MAD (73 atoms): 5,492 s on 16 vCPUs (Intel Xeon).", "rev-vdW-DF2 search for a saddle and its ends in our DFT code, with the learned potential PET-MAD choosing the steps, 2 runs (73 atoms): 218 to 1,479 s each on 16 vCPUs (AMD EPYC, Intel Xeon).", "rev-vdW-DF2 relaxation of a slab in our DFT code (64 atoms): 18 s on 16 vCPUs (AMD EPYC).", "rev-vdW-DF2 single point on a slab in our DFT code, with a search for lower electronic states, 3 runs (64 to 73 atoms): 13 to 794 s each on 16 vCPUs (AMD EPYC, Intel Xeon).", "r²SCAN+rVV10 single point on a slab in our DFT code, with a search for lower electronic states, 2 runs (64 to 73 atoms): 79 to 93 s each on 16 vCPUs (AMD EPYC).", "optB88-vdW single point on a slab in our DFT code, with a search for lower electronic states, 2 runs (64 to 73 atoms): 30 to 40 s each on 16 vCPUs (AMD EPYC).", "RPBE single point on a slab in our DFT code, with a search for lower electronic states, 2 runs (64 to 73 atoms): 19 to 27 s each on 16 vCPUs (AMD EPYC).", "searches for saddles and their ends with a learned potential, and not DFT (73 atoms): 28 s on one shared H100.", "rev-vdW-DF2 force constants of an adsorbate by finite differences in our DFT code, 2 runs (73 atoms): 354 to 392 s each on 16 vCPUs (AMD EPYC, Intel Xeon)."]}